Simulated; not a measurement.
{"material": "amorphous SiO₂/largely crystalline HfO₂ with an oxide layer of 75% Dy and 25% Zr", "family": "dipole layers between amorphous silica and largely crystalline hafnia", "design": {"dopant": "Dy", "codopant": "Zr", "share": 25}, "added_cations_1e14_per_cm2": {"Dy": 5.44, "Zr": 1.81}, "method": "Learned potentials made this structure. NEP89 quenched the two films, and PET-MAD relaxed them, and then, with every mass set to 25 u, melted the middle of the stack at 5000 K, held it at 3200 K for 4.5 ps, cooled it to 1400 K in 9 ps and then to 100 K, and relaxed it. r²SCAN in our DFT code at 500 eV (PAW, Γ point, dipole correction) then relaxed it for up to 12 steps, towards 0.12 eV/Å. Atoms tagged 0 stayed where the potentials put them, and those tagged 2 moved as one body. The undoped stacks' and crystalline oxides' values were calculated beforehand in our DFT code, with the same PAW files. A threshold shift is the vacuum step of a blank, which is the same stack with a layer of HfO₂, less this stack's. The learned potential is poor for open 4f shells, so it melted Y in place of Dy, and only the DFT relaxation tells the two apart. There Dy is trivalent, with its 4f electrons held in the core, so their levels are left out of the gap.", "check_against_measurements": "This method missed its check: for six elements, differences between mean shifts were 0.32 V off, where 0.25 was allowed and predicting no change gives 0.44. That supports a large change's direction, and not its size. The other quantities are unchecked. Measured with Dy alone, in other stacks: about −0.25 V from a 1 nm cap, of which an unknown share reached the interface (Van Elshocht et al., Journal of Vacuum Science and Technology B 27, 209, 2009). No measured shift was compared for Zr.", "limits": "There is no silicon channel, gate metal or fixed charge, and the layer was put at the interface by hand. The potentials have no explicit long-range electrostatics. PET-MAD's energies favour large dipoles more than r²SCAN's do, so it probably exaggerates differences between layers. The slab's free faces can set its gap. The melt's height is fixed by an assumed volume for each oxide, which the added thickness mostly repeats.", "note": "This is one small glass. Its step scatters from glass to glass by 0.6 to 1.2 V, depending on the layer, so only the mean of many is a prediction. A state's shares are as our DFT code divides it among the atoms, and another division would give other shares.", "caution": "Some of these results are doubtful; see the notes after them.", "zero_of_the_shifts": "The blank only adds HfO₂ to HfO₂, which should shift nothing, yet its vacuum step lies 0.26 ± 0.05 V from that of the stack with no layer, for an unknown cause. So the zero of these shifts is unsure by about that much, and those from the blank were mostly more negative than the measured ones.", "threshold_shift_of_all_cells_V": {"mean": -0.361, "standard_error": 0.074, "cells": 127, "mean_from_the_stack_with_no_layer": -0.1}, "r2SCAN": {"vacuum_step_hafnia_less_silica_eV": -1.402, "slab_gap_eV": 4.169, "highest_filled_state_shares": {"Si": 0.0, "O": 0.94, "Hf": 0.02, "Dy": 0.01, "Zr": 0.03}, "lowest_empty_state_shares": {"Si": 0.0, "O": 0.42, "Hf": 0.57, "Dy": 0.01, "Zr": 0.0}, "threshold_shift_V": 0.009, "largest_force_left_eV_per_angstrom": 0.089, "dopants": {"Dy": {"effective_coordination_number": 5.09, "oxygen_bond_angstrom": 2.265, "share_of_its_oxygens_on_Si": 0.25, "share_of_its_oxygens_on_Hf": 0.71}, "Zr": {"effective_coordination_number": 5.17, "oxygen_bond_angstrom": 2.082, "share_of_its_oxygens_on_Si": 0.45, "share_of_its_oxygens_on_Hf": 0.55}}, "Si_O_Si_bridges": 42, "oxygens_on_one_Si": 12, "O_O_bonds": 0}, "structure_from_the_learned_potentials": {"cell_angstrom": [10.5, 10.5, 29.0], "elements": "Si O O O O O O O O O Si Si O Si O O O O O Si O O Si Si Si O O Si O O O O O Si Si Si Si O O O Si O Si O O Si O Si O O O O O O O Si Si O O Si O Si Si O O Si O O O O O Si Hf Hf O Hf Hf O O O Hf O Hf O O O O O O O O O O O Hf Hf O O O O O O O O O O O Hf O O O Hf O Hf Hf O Hf O O Hf O Hf Hf O O Hf O O Hf O O Hf Hf O Hf O O O Hf O Hf O O Hf Dy O O O Zr Dy O O Dy Dy O O O O O O Dy Dy O O Zr", "tags": "010010000000111110100001100110100011110101010110101010110010011000011110111212122212222222211122112221121221121212111212122211122111212111121221111111111111111111111", "positions_angstrom": [[1.001, 0.464, 6.181], [0.77, 8.972, 9.827], [0.733, 9.462, 5.555], [10.414, 1.648, 5.84], [3.138, 8.12, 11.245], [9.079, 9.995, 8.519], [3.467, 5.588, 7.394], [7.79, 6.24, 5.193], [2.524, 7.428, 5.568], [0.857, 7.606, 7.506], [3.625, 1.691, 6.645], [9.263, 5.832, 5.776], [6.804, 4.093, 12.154], [4.415, 9.078, 11.679], [8.318, 2.25, 12.87], [8.01, 3.306, 15.271], [8.012, 6.766, 11.189], [1.061, 4.887, 7.743], [4.306, 7.18, 15.007], [0.24, 6.236, 8.136], [2.949, 3.075, 7.132], [9.174, 3.035, 7.873], [0.988, 7.881, 5.904], [9.075, 5.66, 10.611], [3.438, 3.034, 10.666], [4.939, 6.402, 5.245], [7.831, 2.153, 5.815], [1.114, 1.095, 11.49], [10.348, 6.258, 9.731], [4.55, 7.909, 7.325], [4.507, 1.968, 9.994], [6.599, 3.22, 7.873], [0.977, 0.293, 7.787], [2.572, 4.368, 8.006], [7.225, 2.648, 11.625], [0.1, 10.281, 9.071], [7.754, 2.991, 16.811], [7.457, 9.099, 10.381], [10.41, 6.859, 5.184], [5.666, 7.998, 12.0], [3.802, 6.824, 6.36], [7.718, 2.389, 10.128], [9.294, 2.764, 6.249], [8.174, 4.796, 9.561], [5.089, 1.95, 5.977], [6.768, 7.703, 10.829], [2.942, 4.108, 9.554], [7.906, 3.385, 8.85], [2.07, 2.391, 11.324], [3.947, 0.714, 7.878], [4.32, 9.928, 13.068], [9.305, 6.053, 7.4], [0.081, 0.95, 10.225], [6.349, 5.993, 7.355], [8.328, 10.17, 13.347], [7.376, 0.92, 13.394], [7.565, 9.588, 8.849], [6.233, 4.165, 5.418], [0.455, 0.826, 12.935], [6.339, 5.727, 5.749], [6.504, 0.295, 8.623], [4.943, 0.594, 9.184], [1.687, 8.863, 11.188], [2.498, 0.951, 5.733], [7.126, 8.416, 7.83], [6.422, 2.822, 6.286], [9.533, 4.225, 5.524], [9.564, 4.901, 11.945], [5.816, 7.107, 9.646], [2.207, 10.402, 11.336], [4.732, 9.914, 10.294], [5.906, 7.376, 8.06], [1.736, 3.2, 19.633], [7.514, 0.196, 18.535], [7.126, 9.389, 20.183], [8.808, 7.118, 23.388], [5.168, 8.559, 19.536], [1.804, 8.372, 21.803], [0.091, 2.08, 19.171], [1.808, 0.397, 21.998], [3.557, 9.784, 22.287], [5.307, 8.372, 21.805], [3.402, 0.072, 18.052], [0.06, 5.968, 23.811], [3.557, 3.161, 23.758], [8.807, 5.645, 22.002], [0.057, 8.408, 23.76], [5.306, 3.122, 21.802], [7.053, 3.16, 23.758], [7.056, 8.41, 23.763], [3.558, 0.721, 23.812], [6.27, 3.181, 17.404], [3.285, 4.534, 20.193], [4.325, 5.207, 17.377], [3.557, 4.533, 22.287], [0.057, 9.783, 22.29], [0.069, 4.401, 20.278], [3.015, 2.068, 18.503], [0.058, 3.16, 23.756], [7.056, 0.721, 23.816], [1.808, 3.123, 21.802], [6.709, 7.058, 19.189], [10.023, 10.116, 15.805], [3.558, 5.97, 23.814], [7.252, 4.469, 20.17], [8.806, 8.372, 21.805], [5.309, 0.397, 21.998], [8.15, 7.141, 15.373], [2.448, 5.892, 13.087], [5.306, 5.647, 21.999], [0.894, 3.077, 16.257], [7.057, 9.783, 22.292], [4.12, 8.614, 17.381], [1.809, 7.117, 23.385], [3.367, 6.789, 16.7], [9.375, 7.78, 14.015], [10.2, 9.653, 13.875], [8.806, 0.396, 22.003], [7.097, 5.795, 14.317], [5.308, 1.868, 23.385], [3.649, 9.809, 20.025], [8.807, 1.868, 23.387], [5.307, 7.118, 23.388], [7.056, 5.971, 23.812], [3.854, 6.986, 19.613], [0.241, 4.844, 16.635], [1.785, 5.821, 15.764], [0.058, 0.72, 23.812], [1.808, 1.87, 23.385], [1.493, 4.844, 18.343], [1.751, 7.444, 17.943], [0.321, 8.576, 17.023], [7.056, 4.534, 22.287], [1.456, 10.179, 17.723], [0.058, 4.534, 22.286], [6.991, 8.57, 15.875], [9.088, 9.263, 18.428], [9.548, 6.897, 16.882], [8.549, 7.812, 19.732], [1.81, 5.648, 21.995], [8.842, 3.286, 19.723], [3.553, 8.411, 23.757], [8.806, 3.122, 21.803], [1.799, 6.4, 19.681], [4.5, 5.374, 13.463], [4.349, 3.528, 14.633], [0.808, 8.393, 12.47], [10.418, 7.145, 19.859], [0.949, 6.642, 13.971], [4.206, 3.031, 16.696], [4.19, 3.578, 11.971], [1.202, 8.322, 15.192], [5.342, 5.205, 19.355], [0.082, 1.341, 17.092], [6.256, 0.922, 14.543], [3.944, 0.768, 16.173], [8.286, 1.44, 17.075], [7.761, 1.644, 19.737], [9.944, 5.269, 14.718], [8.892, 3.906, 17.662], [4.435, 1.744, 13.406], [5.09, 9.357, 15.342], [5.605, 10.33, 18.302], [6.31, 1.336, 12.085], [8.366, 4.404, 13.619]]}, "structure_after_r2SCAN": {"cell_angstrom": [10.5, 10.5, 29.0], "elements": "Si O O O O O O O O O Si Si O Si O O O O O Si O O Si Si Si O O Si O O O O O Si Si Si Si O O O Si O Si O O Si O Si O O O O O O O Si Si O O Si O Si Si O O Si O O O O O Si Hf Hf O Hf Hf O O O Hf O Hf O O O O O O O O O O O Hf Hf O O O O O O O O O O O Hf O O O Hf O Hf Hf O Hf O O Hf O Hf Hf O O Hf O O Hf O O Hf Hf O Hf O O O Hf O Hf O O Hf Dy O O O Zr Dy O O Dy Dy O O O O O O Dy Dy O O Zr", "tags": "010010000000111110100001100110100011110101010110101010110010011000011110111212122212222222211122112221121221121212111212122211122111212111121221111111111111111111111", "positions_angstrom": [[1.001, 0.464, 6.181], [0.794, 8.972, 9.752], [0.733, 9.462, 5.555], [10.414, 1.648, 5.84], [3.157, 8.129, 11.17], [9.079, 9.995, 8.519], [3.467, 5.588, 7.394], [7.79, 6.24, 5.193], [2.524, 7.428, 5.568], [0.857, 7.606, 7.506], [3.625, 1.691, 6.645], [9.263, 5.832, 5.776], [6.743, 4.133, 12.029], [4.429, 9.068, 11.636], [8.274, 2.283, 12.766], [7.899, 3.376, 15.071], [8.013, 6.744, 11.185], [1.061, 4.887, 7.743], [4.358, 7.225, 14.784], [0.24, 6.236, 8.136], [2.949, 3.075, 7.132], [9.174, 3.035, 7.873], [0.988, 7.881, 5.904], [9.092, 5.673, 10.573], [3.424, 3.017, 10.641], [4.939, 6.402, 5.245], [7.831, 2.153, 5.815], [1.102, 1.102, 11.44], [10.352, 6.3, 9.719], [4.55, 7.909, 7.325], [4.506, 1.967, 9.967], [6.599, 3.22, 7.873], [0.977, 0.293, 7.787], [2.572, 4.368, 8.006], [7.138, 2.657, 11.565], [0.092, 10.28, 9.05], [7.783, 3.043, 16.611], [7.471, 9.086, 10.375], [10.41, 6.859, 5.184], [5.672, 7.986, 11.981], [3.802, 6.824, 6.36], [7.689, 2.374, 10.096], [9.294, 2.764, 6.249], [8.188, 4.798, 9.544], [5.089, 1.95, 5.977], [6.78, 7.694, 10.82], [2.97, 4.128, 9.546], [7.906, 3.385, 8.85], [2.018, 2.405, 11.221], [3.947, 0.714, 7.878], [4.317, 9.921, 13.009], [9.305, 6.053, 7.4], [0.045, 0.935, 10.204], [6.349, 5.993, 7.355], [8.324, 10.185, 13.172], [7.373, 0.93, 13.296], [7.565, 9.588, 8.849], [6.233, 4.165, 5.418], [0.462, 0.831, 12.886], [6.339, 5.727, 5.749], [6.504, 0.295, 8.623], [4.948, 0.594, 9.172], [1.715, 8.872, 11.096], [2.498, 0.951, 5.733], [7.126, 8.416, 7.83], [6.422, 2.822, 6.286], [9.533, 4.225, 5.524], [9.634, 4.926, 11.886], [5.827, 7.09, 9.643], [2.204, 10.416, 11.273], [4.752, 9.898, 10.258], [5.906, 7.376, 8.06], [1.788, 3.272, 19.357], [7.551, 0.248, 18.23], [7.161, 9.457, 19.867], [8.87, 7.199, 23.082], [5.207, 8.633, 19.218], [1.866, 8.453, 21.497], [0.149, 2.15, 18.906], [1.869, 0.478, 21.692], [3.619, 9.865, 21.981], [5.369, 8.453, 21.499], [3.428, 0.144, 17.754], [0.122, 6.049, 23.505], [3.619, 3.242, 23.452], [8.869, 5.726, 21.696], [0.119, 8.489, 23.454], [5.367, 3.202, 21.496], [7.115, 3.241, 23.452], [7.118, 8.491, 23.457], [3.62, 0.802, 23.506], [6.341, 3.244, 17.3], [3.351, 4.593, 19.899], [4.404, 5.295, 17.143], [3.619, 4.614, 21.981], [0.119, 9.864, 21.984], [0.126, 4.494, 19.971], [3.036, 2.114, 18.23], [0.12, 3.24, 23.45], [7.118, 0.802, 23.51], [1.869, 3.204, 21.496], [6.74, 7.129, 18.89], [10.027, 10.132, 15.634], [3.62, 6.051, 23.508], [7.337, 4.559, 19.881], [8.868, 8.453, 21.499], [5.371, 0.477, 21.692], [8.159, 7.133, 15.249], [2.5, 5.896, 12.914], [5.368, 5.728, 21.692], [0.912, 3.113, 15.977], [7.118, 9.864, 21.986], [4.144, 8.664, 17.131], [1.87, 7.198, 23.079], [3.396, 6.823, 16.436], [9.313, 7.779, 13.852], [10.183, 9.62, 13.736], [8.868, 0.477, 21.696], [7.055, 5.848, 14.155], [5.37, 1.949, 23.079], [3.719, 9.907, 19.724], [8.869, 1.949, 23.081], [5.368, 7.199, 23.082], [7.117, 6.052, 23.506], [3.9, 7.068, 19.378], [0.288, 4.864, 16.42], [1.812, 5.85, 15.527], [0.12, 0.801, 23.506], [1.87, 1.95, 23.079], [1.586, 4.9, 18.068], [1.82, 7.494, 17.688], [0.338, 8.606, 16.842], [7.118, 4.614, 21.981], [1.501, 10.222, 17.477], [0.12, 4.614, 21.98], [7.059, 8.593, 15.775], [9.158, 9.359, 18.187], [9.554, 6.933, 16.768], [8.6, 7.876, 19.429], [1.872, 5.728, 21.689], [8.892, 3.339, 19.446], [3.615, 8.492, 23.451], [8.868, 3.203, 21.497], [1.854, 6.474, 19.42], [4.584, 5.368, 13.288], [4.434, 3.604, 14.544], [0.806, 8.367, 12.336], [10.484, 7.258, 19.578], [0.955, 6.612, 13.73], [4.304, 3.138, 16.576], [4.156, 3.511, 11.968], [1.148, 8.308, 14.984], [5.408, 5.296, 19.114], [0.137, 1.374, 16.844], [6.297, 0.904, 14.484], [3.925, 0.865, 15.848], [8.349, 1.503, 16.8], [7.826, 1.689, 19.438], [9.898, 5.309, 14.588], [8.949, 3.966, 17.398], [4.394, 1.711, 13.481], [5.169, 9.365, 15.174], [5.64, 10.415, 17.948], [6.241, 1.356, 12.052], [8.325, 4.466, 13.47]]}, "notes_on_the_results": {"known_limit": "Where our DFT code holds a lanthanide's 4f shell in the core, it uses pslibrary's PAW files with an added f projector. That projector was set by agreement with VASP, so a repeat in VASP isn't wholly independent. "}, "run_times": ["melt and quench of 2 cells with the learned potential PET-MAD, 64 runs (165 atoms): 3,005 to 5,240 s each on 4 vCPUs (AMD EPYC).", "r²SCAN relaxation in our DFT code, 128 runs (165 atoms): 149 to 958 s each on 16 vCPUs (AMD EPYC, Intel Xeon).", "HSE06 single point in our DFT code, 4 runs (165 atoms): 611 to 1,019 s each on 16 vCPUs (AMD EPYC, Intel Xeon)."]}